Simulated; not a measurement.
{"formula": "CaLa2Ru", "space_group": "P2_1/m", "property": "Mössbauer parameters", "of": {"nucleus": "99Ru"}, "method": {"name": "r²SCAN", "program": "dft", "known_error": "In our tests its isomer shifts missed 11 measured ones by 0.06 mm/s on average, of a range of 1.9."}, "notes": ["The parameters are for atoms at rest. Velocities are for the γ ray of 89.4 keV. The coupling is eQVzz, for the excited level's tabulated quadrupole moment Q of +231 mb (Stone, IAEA, INDC(NDS)-0833, 2021).", "The isomer shift is against Ru metal, from the density at the nucleus by a straight line that is fitted to the measured shifts of 11 sites. Four of those are complex ions, which we calculated in salts of our own choice. We haven't compared this nucleus's calculated couplings with measured ones."], "caution": "The crystal's structure or ground state is in some doubt; see the notes after the results.", "structure": {"cell": {"a": 6.423, "b": 4.208, "c": 10.256, "beta": 98.98}, "sites": [["Ca", "2e", 0.2446, 0.25, 0.4754], ["La", "2e", 0.6536, 0.25, 0.1889], ["La", "2e", 0.8443, 0.25, 0.8662], ["Ru", "2e", 0.3185, 0.25, 0.9801]], "relaxed_in": "r²SCAN", "starting_structure": "a calculated one from the Alexandria database"}, "values": {"sites": {"Ru": {"isomer_shift_mm_per_s": 0.16, "quadrupole_coupling_mm_per_s": -0.71, "Vzz_1e21_V_per_m2": -9.18, "asymmetry": 0.68, "Vzz_axis": "at 76° to its shortest bond (to La)"}}}, "ground_state": {"method": "r²SCAN", "program": "dft", "energy_above_hull_meV_per_atom": 39, "magnetic_order": "none"}, "notes_on_the_results": {"notes": ["By Löwdin's projections, Ru's d orbitals hold 7.51 electrons, and dxy + dx²−y² − (dxz + dyz)/2 − dz² is +0.01, with z along the axis of Vzz. These counts move charge from anions to cations, so they compare only between sites with like neighbours, and to about 0.03 electron. A positive imbalance makes Vzz more positive, but uneven p orbitals, which aren't counted, often outweigh it.", "The remaining notes are on the crystal's structure and ground state.", "Another structure of this formula, one from Alexandria in space group C2/m, lies 6 meV per atom below the crystal.", "No moments are counted, by the atomic spheres and the net moment, but the run that gives the ground state's energy is spin-polarised, which the real crystal may not be. Its spin density's absolute value adds up to 0.16 μB per atom. Other results here may be for a state without spin."]}, "run_times": {"this_property": ["r²SCAN single point with electric field gradients, 2 runs (8 atoms): 24 s (720 k-points) and 28 s (1,560 k-points) on 16 vCPUs.", "r²SCAN single point (8 atoms, 336 k-points, spin-polarised): 2.3 min on 16 vCPUs (AMD EPYC).", "Together these used 51 vCPU-minutes."]}}